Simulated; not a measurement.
{"formula": "Ca3WO6", "space_group": "P2_1/c", "property": "core-level shift in X-ray photoemission", "of": {"line": "O 1s", "reference": "IrO₂, in space group 136"}, "method": {"name": "r²SCAN without spin–orbit coupling, with a core electron taken out of one atom in a supercell of 80 atoms, and the valence electrons relaxed (ΔSCF). Our own script subtracts the reference crystal's result", "program": "VASP 6.6.1, with our DFT code and pydefect 0.10.1 for a charged supercell's images", "known_error": "In our tests on 16 lines of oxides with a gap, 11 shifts were 0.4 to 1.5 eV above the measured ones, by 1.1 on average, and the others, which were Ti's and those of the narrow-gap Bi₂O₂Se, were up to 0.8 below them."}, "notes": ["The hole leaves the supercell charged. The screening part includes a correction of +0.51 eV for its periodic images, with the electrons' permittivity of 3.9 to 4.1 that our DFT code gives in r²SCAN.", "Counted from the valence band's top, as the known error's measurements of such crystals are too, a shift tells as much of that top as of the atom's charge. Counted from the Fermi level, as most spectra are, the line would lie higher by up to that top's real distance from the conduction band. The top is r²SCAN's, whose error differs between kinds of state, so a small shift between two crystals with unlike tops may be the functional's.", "The sites of O are numbered as the structure lists them, and a value without a site is the mean over its atoms.", "A positive shift is a higher binding energy than the reference's. The initial-state part is from the level's depth in the ground state, and the screening part is positive where the hole is screened less well than in the reference. Satellites, vibrations and surfaces are left out.", "The level's depth is from the crystal's own cell, and the screening part from two runs of the supercell with the same settings, with the hole and without. There the hole's atom is a species of its own, and the others may have softer PAW files.", "The reference was calculated at its measured structure.", "The remaining notes are on the crystal's structure and ground state.", "A real form can lie above another if it is made at high pressure or temperature. DFT can also misrank two forms, as r²SCAN puts rutile above anatase, and hcp Co above bcc.", "In a wide-gap oxide of Ti, V, Nb, Ta, Mo or W, the gap in r²SCAN is typically 0 to 15% below the measured edge of absorption, by our tests."], "caution": "The crystal's structure or ground state is in some doubt; see the notes after the results.", "structure": {"cell": {"a": 5.527, "b": 5.814, "c": 9.692, "beta": 124.47}, "sites": [["Ca", "2a", 0, 0, 0], ["Ca", "4e", 0.2265, 0.0585, 0.7431], ["W", "2d", 0.5, 0, 0.5], ["O", "4e", 0.1658, 0.1754, 0.4497], ["O", "4e", 0.2609, 0.7251, 0.4279], ["O", "4e", 0.3911, 0.0546, 0.2753]], "relaxed_in": "r²SCAN", "starting_structure": "a measured one from the Crystallography Open Database"}, "values": {"binding_energy_from_the_valence_band_top_eV": 527.68, "binding_energy_shift_eV": -2.32, "initial_state_part_eV": -3.84, "screening_part_eV": 1.52, "binding_energy_from_the_valence_band_top_by_site_eV": {"O1": 527.76, "O2": 527.62, "O3": 527.65}, "binding_energy_shift_by_site_eV": {"O1": -2.24, "O2": -2.38, "O3": -2.35}, "initial_state_part_by_site_eV": {"O1": -3.76, "O2": -3.87, "O3": -3.9}, "screening_part_by_site_eV": {"O1": 1.52, "O2": 1.49, "O3": 1.55}, "counted_from": "the valence band's top", "reference_counted_from": "the Fermi level"}, "ground_state": {"method": "r²SCAN", "program": "our DFT code", "energy_above_hull_meV_per_atom": 8, "magnetic_order": "none"}, "notes_on_the_results": {"notes": ["The remaining notes are on the crystal's structure and ground state.", "The crystal lies 8 meV per atom above another structure of this formula, one from the Materials Project in space group R-3."]}, "run_times": {"this_property": ["Our DFT code, r²SCAN DFPT permittivity and Born charges with their ground state (20 atoms, 36 k-points, 144-point k-mesh for the field's response in a reduced basis): 1.9 min on 16 vCPUs (AMD EPYC).", "pydefect, image-charge correction: 2 s on 4 vCPUs (AMD EPYC).", "Its runs, timed or not, include those on its reference."]}}